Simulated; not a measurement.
{"formula": "AcIrBeN", "space_group": "P4/nmm", "property": "Bader charges", "method": {"name": "r²SCAN, with Bader's analysis of the density", "program": "our DFT code", "known_error": "In our tests on over 100 crystals, our DFT code's and VASP's mean charges of an element differed by 0.01 e in the median, and by about 0.3 e at most, in perchlorates, where our DFT code's match a calculation with all the electrons."}, "notes": ["A Bader charge is not an oxidation state: in a salt it's usually smaller, and in an alloy it also counts how the atoms share the space.", "Our own script averages the atoms' charges, and gives any maximum of the density on a bond between two like atoms of a non-metal or metalloid to those atoms.", "Electrons between the atoms, as in an electride, count as an atom's unless the density has a maximum there.", "The values leave out spin–orbit coupling."], "structure": {"origin_choice": 2, "cell": {"a": 3.903, "c": 8.361}, "sites": [["Ac", "2c", 0.25, 0.25, 0.3312], ["Ir", "2a", 0.75, 0.25, 0], ["Be", "2c", 0.25, 0.25, 0.8396], ["N", "2c", 0.25, 0.25, 0.6444]], "relaxed_in": "r²SCAN", "starting_structure": "a calculated one from the Alexandria database"}, "values": {"mean_charges_e": {"Ac": 1.96, "Ir": -1.5, "Be": 1.61, "N": -2.08}, "mean_basin_volumes_Å3": {"Ac": 21.7, "Ir": 23.1, "Be": 1.9, "N": 17.0}}, "ground_state": {"method": "r²SCAN", "program": "our DFT code", "energy_above_hull_meV_per_atom": 0, "magnetic_order": "none"}, "notes_on_the_results": {"notes": ["The remaining notes are on the crystal's structure and ground state.", "Spin–orbit coupling takes the ground state's density of states at the Fermi level from 0.27 to 0.33 per eV per atom."]}, "run_times": {"this_property": ["Our DFT code, r²SCAN single point with Bader charges (8 atoms, 648 k-points): 42 s on 4 vCPUs (Intel Xeon)."]}}